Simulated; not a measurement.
{"formula": "NiO2", "space_group": "P6_3/mmc", "property": "one free layer's structure and bands, and the energy to peel it off the crystal", "method": {"name": "r²SCAN+U+rVV10 (U = 2.4 eV on Ni), with HSE06 for the gap that is marked so", "program": "dft", "known_error": "Layers with moments or a Hubbard U are all but untested against measurement, and in our tests of r²SCAN+rVV10 on others its exfoliation energies lay within the wide scatter of measurements for three crystals and 35% under the one measurement for a fourth, the gaps of 11 monolayers were on average a fifth narrower than tunnelling spectra give on a substrate (which itself narrows them), and the ionisation energies of three dichalcogenides were within 0.15 eV of the usual values on a substrate, so that with the narrow gaps their affinities came out 0.4 to 0.6 eV too large, while wide-gap BN's ionisation energy was 1.5 eV too small. Those tests were all without HSE06."}, "notes": ["The layer's gap and levels depend on the Hubbard U, and on the program: in our tests on three such layers, two programs' gaps differed by 0.03 to 0.5 eV.", "The layer's values leave out spin–orbit coupling.", "The shortest contact between the crystal's layers is O–O.", "The layer was relaxed with about 14 Å of vacuum between its images, keeping its symmetry, and wasn't tested for distortions or unstable vibrations. Its cell is converged to about 0.3% by its stress, with any steps made between relaxations in fixed cells.", "The space group and the ground state are the bulk crystal's, as are the sizes of the errors in the later notes, though their warnings about the method hold for the layer too.", "The remaining notes are on the crystal's structure and ground state.", "In a compound of low-spin Fe, Co or Ni without moments, the gap in r²SCAN+U+rVV10 can be too wide as well as too narrow."], "caution": "Some of these results are doubtful; see the notes after them.", "values": {"exfoliation_energy_meV_per_Å2": 14.4, "exfoliation_energy_meV_per_atom": 32, "exfoliation_energy_from_a_better_stacking_meV_per_Å2": 22.6, "layer_band_gap_eV": 2.19, "layer_gap_is_direct": false, "layer_least_direct_gap_eV": 2.3, "layer_valence_top_at": "a point 0.5 of the way from Γ to K", "layer_conduction_bottom_at": "a point 0.5 of the way from Γ to M", "layer_band_gap_hse06_eV": 3.24, "layer_ionisation_energy_eV": 9.15, "layer_electron_affinity_eV": 6.96, "layer_magnetic_order": "none", "layer_thickness_between_outermost_nuclei_Å": 1.89, "layer_strain_when_freed_percent": 0.0, "layer_spacing_in_the_crystal_Å": 4.82, "shortest_contact_between_layers_Å": 2.93}, "structure": {"free_layer": {"layer_group_in_its_standard_setting": "p-3m1", "cell": {"a": 2.764, "b": 2.764, "gamma": 120.0}, "columns": ["element", "x", "y", "height_Å"], "atoms": [["Ni", 0.0, 0.0, 0.0], ["O", 0.3333, 0.6667, -0.947], ["O", 0.6667, 0.3333, 0.947]], "relaxed_in": "r²SCAN+U+rVV10 (U = 2.4 eV on Ni)"}, "bulk_crystal": {"cell": {"a": 2.764, "c": 9.644}, "sites": [["Ni", "2a", 0, 0, 0], ["O", "4f", "1/3", "2/3", 0.0982]], "relaxed_in": "r²SCAN+U+rVV10 (U = 2.4 eV on Ni)", "starting_structure": "a calculated one from the Alexandria database"}}, "ground_state": {"method": "r²SCAN+U+rVV10", "program": "dft", "energy_above_hull_meV_per_atom": 174, "magnetic_order": "none"}, "notes_on_the_results": {"notes": ["By an estimate from runs of rigid layers, the crystal would gain 8.2 meV/Å² by sliding its layers to another stacking.", "Where the edges lie is less sure than the gap, since other valleys may come close.", "In HSE06, by the DFT code, at the same positions and without spin–orbit coupling, the layer's gap is 3.24 eV, direct or nearly so. If this gap lies between the filled and the empty d levels of Ni, HSE06 may overstate it, since in pyrite it sets such levels over 1 eV farther apart than GW does (Zhang and Jiang, 2021, Front. Chem. 9, 747972). The crystal's gap in HSE06 is 2.71 eV.", "The remaining notes are on the crystal's structure and ground state.", "Another structure of this formula, one from the Materials Project in space group R-3m, lies 18 meV per atom below the crystal."]}, "run_times": {"this_property": ["r²SCAN+U+rVV10 single point, 19 runs: from 5 s to 16 s (both of those: 6 atoms, 192 k-points) on 4 vCPUs, summing to 2.7 min.", "r²SCAN+U+rVV10 relaxation in a fixed cell (3 atoms, 64 k-points, cell with vacuum, 2 steps): 6 s on 4 vCPUs (AMD EPYC).", "r²SCAN+U+rVV10 single point with band energies, 3 runs (3 atoms, 64 k-points, cell with vacuum): from 5 s (bands at 43 k-points) to 7 s (bands at 77 k-points) on 4 vCPUs (AMD EPYC), summing to 17 s.", "HSE06 single point with band energies, 2 runs: 8 s (3 atoms, 128 k-points, bands at 3 k-points, cell with vacuum) and 11 s (6 atoms, 192 k-points, bands at 4 k-points) on 16 vCPUs (AMD EPYC).", "Together these used 17 vCPU-minutes."]}}